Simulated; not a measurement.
{"formula": "HfNbMn4", "space_group": "F-43m", "property": "relaxed structure and formation energy", "method": {"name": "r²SCAN", "program": "dft", "known_error": "On magnetic metals in our tests, it missed measured formation enthalpies by 0.08 eV per atom and volumes by 2% on average."}, "notes": ["A learned potential took the relaxation's first steps, and DFT finished it. No distortion of lower symmetry was looked for, except any that an order of spins or orbitals brings, so the crystal may be unstable against one.", "The values with spin–orbit coupling rest on a further run, with no atom moved and the spins started along c. All the others leave it out.", "The hull is built from a list of measured and predicted phases of these elements, in the same method. Most of those were relaxed by a learned potential and then loosely by DFT, which in a few left the potential's cell as it was.", "In our tests the cohesive energies of 22 transition metals missed by 0.4 eV per atom on average, and a compound carries its elements' errors in proportion.", "The states at the Fermi level are averaged over about 0.1 eV.", "The formation energy is relative to hcp Hf, bcc Nb and antiferromagnetic δ-Mn (lower in r²SCAN than its usual form).", "Our list of phases has no other structure of this formula, so none was compared.", "r²SCAN can give a metal moments that are too large, or that the real one lacks, and can choose the wrong order.", "r²SCAN's large moments on Mn made several metals' volumes over 5% too large in our tests."], "caution": "Some of these results are doubtful; see the notes after them.", "values": {"formation_energy_eV_per_atom": -0.084, "energy_above_hull_meV_per_atom": 38, "cohesive_energy_eV_per_atom": 4.37, "band_gap_eV": 0.0, "states_at_fermi_level_per_eV_per_atom": 0.51, "unenhanced_sommerfeld_coefficient_mJ_per_K2_per_mol_of_atoms": 1.2, "density_g_per_cm3": 8.77, "volume_Å3_per_atom": 15.5, "magnetic_order": "antiferromagnetic", "kind_of_order_is_decided_in_this_method": true, "net_moment_μB_per_formula_unit": 0.0, "formation_energy_with_spin_orbit_eV_per_atom": -0.087, "band_gap_with_spin_orbit_eV": 0.0, "states_at_fermi_level_with_spin_orbit_per_eV_per_atom": 0.53, "dimensions_of_bonding": 3, "is_polar": false, "nearest_neighbours_Å": {"Mn–Mn": 2.54, "Hf–Mn": 2.98, "Nb–Mn": 2.98}, "neighbours": {"Hf": "12 Mn at 2.98 Å and 4 Nb at 3.11 Å", "Nb": "12 Mn at 2.98 Å and 4 Hf at 3.11 Å", "Mn": "6 Mn (3 at 2.54 and 3 at 2.55 Å), 3 Hf at 2.98 Å and 3 Nb at 2.98 Å [icosahedron]"}, "lowest_mixture_of_other_formulas": [{"formula": "HfNb3Mn8", "space_group": "Cm", "share_of_atoms": 0.667, "formation_energy_eV_per_atom": -0.088, "structure_is_from": "Alexandria"}, {"formula": "HfMn2", "space_group": "P6_3/mmc", "share_of_atoms": 0.333, "formation_energy_eV_per_atom": -0.192, "structure_is_from": "the Materials Project"}], "energy_above_that_mixture_meV_per_atom": 38}, "structure": {"cell": {"a": 7.192}, "sites": [["Hf", "4a", 0, 0, 0], ["Nb", "4c", 0.25, 0.25, 0.25], ["Mn", "16e", 0.6252, 0.6252, 0.6252]], "relaxed_in": "r²SCAN", "before_relaxation": {"source": "a calculated one from the Alexandria database", "space_group": "F-43m", "cell": {"a": 6.918}, "sites": [["Hf", "4a", 0, 0, 0], ["Nb", "4c", 0.25, 0.25, 0.25], ["Mn", "16e", 0.6251, 0.6251, 0.6251]]}}, "notes_on_the_results": {"notes": ["The relaxed crystal is itself among the listed phases, one from Alexandria.", "In its magnetic order, a distortion strains the crystal by up to 2.0% and shifts atoms by up to 0.09 Å, which is averaged out in the structure that is given."]}, "run_times": {"relaxation_and_ground_state": ["The learned potential PET-OMat, first guess at the structure, which DFT may not use (6 atoms): 9 s on 4 vCPUs (AMD EPYC).", "r²SCAN single point, 24 runs: from 9 s (6 atoms, 8×8×8 k-mesh, light settings) to 2.6 min (6 atoms, 1,024 k-points, spin-polarised) on 4 vCPUs, summing to 26 min.", "r²SCAN single point, 10 runs (12 atoms, spin-polarised): from 29 s (512 k-points) to 1.8 min (500 k-points) on 16 vCPUs, summing to 8.4 min.", "r²SCAN relaxation (6 atoms, 8×8×8 k-mesh, spin-polarised, 5 steps): 64 s on 4 vCPUs (AMD EPYC).", "r²SCAN relaxation, 6 runs (spin-polarised): from 2.2 min (12 atoms, 216 k-points, 7 steps) to 6.5 min (12 atoms, 242 k-points, 8 steps) on 16 vCPUs (AMD EPYC), summing to 22 min.", "r²SCAN single point with band energies (12 atoms, 500 k-points, bands at 356 k-points, spin-polarised): 4.2 min on 16 vCPUs (AMD EPYC).", "r²SCAN single point with density of states (12 atoms, 108 k-points, 864-point k-mesh for the density of states, spin-polarised): 62 s on 16 vCPUs (Intel Xeon).", "r²SCAN+SOC single point with density of states (12 atoms, 108 k-points, 864-point k-mesh for the density of states): 11 min on 16 vCPUs (AMD EPYC).", "Together these used 14 vCPU-hours."]}}